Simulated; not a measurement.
{"step": "Al(CH3CH(CH3)O)(C2H5)2* → Al(C2H5)2* + CH3CH(CH3)O*", "face": "Al₃Ti(110)", "about": "Part of a network of reactions for the thermal atomic layer deposition of Al3Ti on itself. The slab was cut from the crystal at rev-vdW-DF2's lattice (a = 3.833, c = 8.610 Å), and is 8.1 Å thick, with its lowest 57% of atoms held and Al outermost. In rev-vdW-DF2 it had the lowest surface energy of 23 endings of 9 low-index faces that aren't polar, each in its smallest cell, at chemical potentials midway between those of the film's equilibria with its two neighbouring solids. In rev-vdW-DF2's tests of this slab with Cl, CO and an adatom, a finer k-mesh than the energies' moved an energy of adsorption by up to 0.03 eV (1.9%), a wider cell (where the site was the same) by 0.007 eV (0.5%), and more held layers by 0.07 eV (4.5%), where the percentages are of those energies' mean size.", "method": "Plane-wave PAW DFT in our DFT code. rev-vdW-DF2 made the structures and vibrations, from starts that learned potentials proposed, and r²SCAN+rVV10, optB88-vdW and RPBE are single points on those structures. optB88-vdW is close kin to rev-vdW-DF2, so their agreement shows little, and RPBE has no dispersion, so it binds large fragments too weakly. A star marks what is adsorbed. Each fragment is alone in its cell on a clean face, where a film that grows is crowded and rough. Energies are electronic, with no zero-point energy unless they say so. The slab is Al66Ti18, with its lowest 48 atoms held, in a cell of 1.40 nm² by 25 Å, with a dipole correction. Its k-mesh is 2×2 shifted for structures and 3×3 shifted for energies, which are extrapolated from a Gaussian smearing of 0.2 eV. Each energy had a search for lower electronic states. rev-vdW-DF2's also tested for a magnet, and the other methods have spin only where it found one. Wavenumbers are with the slab held still, so by the reduced mass the stretch of a bond to one of its atoms is too low, by up to about half where that atom is much the lighter. Reactants and products are each at their lowest found, and apart, from runs that aren't among those timed here. Free molecules and solids were relaxed in rev-vdW-DF2 too, in cells and meshes of their own, and each method has one cutoff for them and the slab. Atoms count as bonded within 1.22 times the sum of their covalent radii plus 0.1 Å, and hollows of different stacking aren't told apart.", "search": "The learned potential PET-MAD began 18 scans and 40 guesses with the bonds half made, and refined the lowest, which it also tried at 24 other places. Another learned potential climbed from 32 copies of the lowest tops. DFT tried 2 of the lowest paths, and a lower one may exist. Moves between sites and conformers are taken to be faster than the step. One calculator jumped between all these structures, which is the likely cause of any warning on its trajectory's energy.", "known_errors": ["Against 15 barriers of small molecules on Ru, Rh, Ir and NiAl, derived from measurements (three are those of functionals that match molecular beams, one of them RPBE), the mean absolute error was 0.41 eV (46% of the mean size) in rev-vdW-DF2, 0.50 (55%) in r²SCAN+rVV10, 0.35 (39%) in optB88-vdW and 0.16 (18%) in RPBE. On average rev-vdW-DF2 put the 7 from the gas 0.56 eV (77%) too low, the 5 splittings on the surface 0.29 eV (31%) too low and the 3 recombinations 0.28 eV (22%) too high. In rev-vdW-DF2, 29 differences between them of over 0.2 eV (0.87 on average) were 58% off, and 86% had the right sign. So rev-vdW-DF2 missed our pass mark (0.2 eV and 25%, with differences under 50% off and 85% right in sign). RPBE met it. Trends between faces are barely tested. No measured case had a halogen, a precursor or a large ligand, or was on Mo or a silicide.", "In all 26 whole reactions that were checked against tabulated enthalpies (of metal halides, carbonyls and RuO₄), all four methods put the way from the gaseous precursor to the film too far uphill, by a mean 1.6 to 1.9 eV a molecule (47% to 57% of the mean size). Their spread doesn't show this error, and how it's shared among the steps is unknown.", "A random 162 steps were searched again on PET-MAD alone, about three times as hard and from another seed. In rev-vdW-DF2 its top was over 0.1 eV lower (about 14% of a typical barrier) in 24, and that much higher in 11. Only 10 of the lower ones were converged saddles that lead to the products, and those were at most 0.5 eV lower.", "As a test of the program alone, VASP made r²SCAN+rVV10 single points on the same structures for 1099 steps of smaller fragments without spin. Its barriers differed from our DFT code's by a mean 0.004 eV (0.6% of their mean size), and by at most 0.03."], "outcome": "On the lowest proposed path DFT couldn't converge this step's saddle, so the barrier is only an estimate, which may be too high or too low. The top is no stationary point: DFT relaxed it with its reacting coordinates held where PET-MAD's path was highest, and with springs on any other bond within the adsorbate that was about to part. ", "in_rev-vdW-DF2": {"apart": {"Al(C2H5)2*": "Al to 4 Al and 1 Ti", "CH3CH(CH3)O*": "O to 2 Al"}, "at_the_top": {"bonds_to_the_slab_Å": {"Al1–Al(s)": [2.63, 2.87, 2.96, 3.17], "Al1–Ti(s)": [2.66], "C9–Al(s)": [2.13], "O26–Al(s)": [1.84]}, "own_bonds_Å": {"Al1–C2": 1.99, "C2–C5": 1.54, "Al1–C9": 2.41, "C9–C12": 1.53, "C16–C20": 1.52, "C20–C22": 1.52, "C20–O26": 1.45}, "bader_charge_e": -1.44, "bader_charges_e": {"Al1": 1.0, "C2": -0.64, "C5": 0.02, "C9": -0.79, "C12": 0.03, "C16": 0.01, "C20": 0.48, "C22": 0.0, "O26": -1.38}, "work_function_eV": {"clean": 4.3, "with_it": 3.8}, "d_band_centre_of_the_bonded_atoms_when_clean_eV": 1.23, "largest_move_of_a_slab_atom_Å": 0.2, "wavenumbers_cm-1": "161i 39 48 61 73 85 88 97 105 126 132 136 171 192 207 225 249 250 269 287 294 366 379 459 489 526 579 625 806 874 898 900 908 917 929 931 971 978 1089 1124 1148 1159 1162 1196 1211 1313 1320 1345 1360 1361 1363 1379 1397 1422 1423 1428 1433 1438 1440 1445 1450 2865 2902 2903 2905 2908 2916 2920 2926 2943 2958 2961 2966 2986 2989 2996 2999 3012"}}, "notes": ["Al(CH3CH(CH3)O)(C2H5)2* has no energy, as it relaxed to Al(CH3CH(CH3)O)(C2H5)* + C2H5*.", "No barrier was sought between the gas and its adsorbed state."], "run_times": ["a search for a fragment's poses with the learned potential PET-MAD (110 atoms): 1,156 s on 16 vCPUs (AMD EPYC).", "a search for a step's saddles with the learned potential PET-MAD (110 atoms): 2,437 s on 16 vCPUs (AMD EPYC).", "rev-vdW-DF2 search for a saddle and its ends in our DFT code, with the learned potential PET-MAD choosing the steps, 2 runs (110 atoms): 747 to 1,451 s each on 16 vCPUs (Intel Xeon).", "rev-vdW-DF2 relaxation of a slab in our DFT code (84 atoms): 22 s on 16 vCPUs (AMD EPYC).", "rev-vdW-DF2 single point on a slab in our DFT code, with a search for lower electronic states, 3 runs (84 to 110 atoms): 16 to 235 s each on 16 vCPUs (AMD EPYC).", "r²SCAN+rVV10 single point on a slab in our DFT code, with a search for lower electronic states, 2 runs (84 to 110 atoms): 87 to 114 s each on 16 vCPUs (AMD EPYC).", "optB88-vdW single point on a slab in our DFT code, with a search for lower electronic states, 2 runs (84 to 110 atoms): 23 to 192 s each on 16 vCPUs (AMD EPYC, Intel Xeon).", "RPBE single point on a slab in our DFT code, with a search for lower electronic states, 2 runs (84 to 110 atoms): 21 to 29 s each on 16 vCPUs (AMD EPYC).", "searches for saddles and their ends with a learned potential, and not DFT (110 atoms): 29 s on one shared H100.", "rev-vdW-DF2 force constants of an adsorbate by finite differences in our DFT code, 5 runs (110 atoms): 361 to 1,466 s each on 16 vCPUs (AMD EPYC, Intel Xeon)."]}